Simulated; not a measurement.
{"film": "amorphous InGaZnO₄ of low density (5.53 g/cm³)", "defect": "one H in an oxygen vacancy", "series": "Single H atoms in oxygen vacancies in amorphous InGaZnO₄ of low density (5.53 g/cm³), from site to site", "method": "Plane-wave PAW DFT in our DFT code, at the one k-point (¼, ¼, ¼) and at the film's own fixed lattice. r²SCAN found the structures, with the middle of a smooth cutoff at 330 eV in the searches and then at 540 eV. HSE06, DD-PBE0 and HISS are single points at those structures, at 510 eV. DD-PBE0 has 1/ε∞ = 0.292 of exact exchange, by the film's calculated ε∞, and HISS is a double range-separated hybrid. An even number of electrons was relaxed without spin, and then tested for a lower magnetic state in r²SCAN, but in the hybrids only at saddles with a narrow gap. \"HSE06, relaxed\" is no single point, but has each structure converged again in HSE06. At each charge DFT relaxed starting structures about the site, and for a full shell that stayed there a learned potential proposed more. The lowest form at the site was taken, which needn't be the lowest in the cell. Where hops were searched, it then settled, step by step, into any lower minimum that it reaches with its electrons kept, either over less than 0.2 eV or, if that minimum is no hop away, by a way no higher than its lowest hop. Values are for the settled form unless they say otherwise. Only forms with the H on metal were searched, and a hydroxyl beside trapped electrons may lie lower. Further electrons count as the defect's if a metal within 4.2 Å of the H has a good share of them, so their trap may be a new bond beside it. Some starts at −1 moved metals or an O by 1 to 3 Å to make room for one, and how fast such a form arises is unknown. The learned potential followed up only the first round of those starts, and only where that gave a new or lower form. A formation energy has the Fermi level at the conduction edge, counts O from ½O₂ and H from ½H₂ at rest, and has Kumagai and Oba's correction for a charge's images. A level (q/q′) is the Fermi level at which those charges tie. Levels are counted from the same method's conduction edge in the perfect cell, with its atoms at rest, so a negative one is in the gap and a positive one in the band. That edge is at Γ, from a 2×2×2 mesh. Electrons that spread over more than a quarter of the atoms are the band's, and give no value. Atoms' shares and charges, lengths and harmonic wavenumbers are r²SCAN's. A free energy adds the ideal gas and three modes for each atom that comes or goes, and no other change in the film's vibrations or edges. To see whether the glass itself had relaxed, each full shell's form was undone, with any missing O put back in the best of up to 25 holes. A form one hop away wasn't, and may include such a gain. It's the end of one of the lowest few hops, and others may end lower. In, Ga and Zn count as bonded to O within 2.65, 2.35 and 2.5 Å, and to H within 2.45, 2.2 and 2.25. A bond to O is broken or made if it passes that by 0.15 Å on both sides. Coordinates are in Å from the O, the vacant site, the H or the middle of two H.", "film's_making": "The film is modelled by 8 cubic, periodic and stoichiometric cells of 168 atoms, with no surface and no hydrogen of their own. A learned potential cooled each from a melt, at 10 K/ps from 1,900 to 700 K, in a swollen box that it then released, which left it less dense, with wider voids. r²SCAN relaxed the cells to zero pressure, though a cube keeps a shear stress of about 1 GPa, and aged them: it put a vacancy (neutral, and +2) or a proton at each O, or a hydride beside each metal atom, relaxed, undid that and relaxed again, and kept any form that was over 0.04 eV lower with no O–O or metal–metal bond. A wider search can still find lower ones. A sputtered or ALD film isn't made so, and its structure may differ.", "known_errors": "At 34 sites r²SCAN's search was repeated with twice the effort and another seed. Of their 60 forms, 49 kept their energy within 0.05 eV. Seven came out lower, by up to 0.4 eV (about 30% of r²SCAN's gap), and four higher, by up to 0.75. Forms in five compositions were relaxed again in cells eight times as large, in r²SCAN at the lower cutoff and with no new search. Some bare vacancies then gave their electrons to the band, and fell by 0.4 to 1.5 eV (30% of r²SCAN's gap or more), so the small cell can hold forms that a film wouldn't. They were all three neutral ones whose filled level lay within 0.3 eV of the conduction edge, three of 13 from there to 0.7, and seven of nine at +1 within 0.6, but none of 13 deeper forms. With electrons kept at the defect, 39 levels moved by 0.05 eV (root mean square; 4% of that gap), and 81 formation energies by 0.06, but 20 others, in which more than five atoms move over 0.5 Å, by 0.18 (15%). At the same structures, 16 r²SCAN levels differed in VASP by 0.04 eV, and 40 formation energies by 0.07 (root mean squares; 3 and 5% of the gap). From each method's conduction edge, 29 levels lay on average 0.57 eV higher in r²SCAN than in the RPA with G₀W₀'s edge, and 0.40 higher in HSE06 (19 and 14% of G₀W₀'s gap). DD-PBE0's and HISS's differed from the RPA's by 2 and 5% of it (root mean squares), though their gaps are 17% wider. Those tests were made before starts that rearrange the film were added at −1. With about twice the starts, that form's energy then stayed within 0.05 eV at 11 of 16 sites, fell at two, by up to 0.7 eV (about half of r²SCAN's gap), and rose at three, by up to 0.5. In cells eight times as large, 20 forms with two electrons trapped beside one H were relaxed again too. Five of the nine whose filled level lay over r²SCAN's conduction edge or within 0.3 eV of it gave them to the band, but none of 11 deeper ones. With their electrons kept, their levels moved by 0.05 eV (root mean square; 3% of r²SCAN's gap). ", "lab_check": "We found no measured thermodynamic level or formation energy of this defect in an amorphous film, so those and their trends with composition are unchecked. In crystalline ZnO, r²SCAN makes H on an O site a shallow donor, as is observed. Five of hydrogen's harmonic wavenumbers in crystalline ZnO and In₂O₃ were 5.3% from measured ones in r²SCAN (root mean square, with the stretches' anharmonicity taken out), which just misses our bar of 5%. This defect's two were 8% low and 5% high. HSE06's gap of amorphous InGaZnO₄ is 21% under measured ones, and DD-PBE0's and HISS's are 8 to 9% over.", "cell": {"atoms": "In24 Ga24 Zn24 O96", "side_Å": 12.94, "film's_density_g/cm³": 5.53}, "site": "cell 2, site 166 (In3Ga), an O that was chosen at random, apart from its cell's others", "that_O_in_the_perfect_film": {"its_metals_(and_how_many_O_each_has)": "Ga at 1.87 Å (4 O), In at 2.11 Å (5 O), In at 2.24 Å (6 O), In at 2.42 Å (5 O)", "Bader_charge_e": -1.32, "electron's_potential_energy_over_the_mean_at_O_eV": -0.03, "atoms_within_3.5_Å_xyz": "O 0.00 0.00 0.00; Ga -0.69 -0.25 -1.72; In -1.41 -0.74 1.38; In 0.25 1.95 1.07; In 2.37 -0.47 -0.16; O 2.23 1.59 0.12; O -0.66 0.76 2.61; O 0.31 1.02 -2.68; O 1.64 -2.37 0.47; O -0.55 -2.02 -2.12; O -2.41 0.40 -1.79; O -0.16 3.00 -0.70; O -2.37 -2.22 0.23; O 2.25 -1.19 -2.13; Zn 1.06 -2.86 -1.30; O -3.33 0.17 1.05"}, "cell's_gap_eV": {"r²SCAN": 1.25, "HSE06": 2.41, "DD-PBE0": 3.51, "HISS": 3.3, "HSE06, relaxed": 2.49}, "calculated_static_permittivity_in_the_correction": 11.0, "charges": [{"charge": "+1", "starting_structures": "28", "hydrogen_is": "H on metal", "hydrogen": [{"nearest_O_Å": 2.769, "its_metals": "Ga at 1.65 Å (3 O), In at 2.07 Å (5 O)", "Bader_charge_e": -0.49}], "from_the_chosen_site_Å": 0.44, "film's_change": {"furthest_move": "Zn by 0.76 Å", "move_over_0.5_Å": "2 Zn", "bonds_broken": "1 In–O and 2 Zn–O", "bonds_made": "2 Zn–O"}, "atoms_within_3.5_Å_xyz": "H 0.00 0.00 0.00; Ga -0.39 -0.18 -1.59; In -1.15 -0.61 1.61; In 0.65 2.23 1.32; O -0.12 0.83 2.64; O -2.08 0.48 -1.80; O -0.16 -1.94 -2.01; O 2.35 1.49 0.25; O 0.67 1.08 -2.50; O -1.99 -2.09 0.37; O 1.92 -2.12 0.60; In 2.97 -0.43 -0.04; O 0.16 3.10 -0.51; O -2.97 0.34 1.05; Zn 1.44 -2.76 -1.15", "H's_wavenumbers_cm⁻¹": [1598, 902, 656], "formation_energy_eV": {"r²SCAN": 3.26, "HSE06": 3.28, "DD-PBE0": 3.77, "HISS": 3.87, "HSE06, relaxed": 3.31}, "of_which_the_images'_correction_in_r²SCAN_eV": 0.11, "to_add_for_a_free_energy_eV": {"for its H, against 0.05 bar of H₂": {"100 °C": 0.31}, "note": "Those two gases can't be in equilibrium together. In H₂, water sets a far lower potential for O, which wasn't calculated."}}, {"charge": "0", "starting_structures": "12, of which 7 gave electrons to the conduction band", "hydrogen_is": "H on metal", "hydrogen": [{"nearest_O_Å": 2.705, "its_metals": "Ga at 1.67 Å (3 O), In at 1.99 Å (3 O)", "Bader_charge_e": -0.45}], "trapped_electrons": {"of_the_highest_filled_level": "In with 3 O has 16% (and gains 0.45 e), In with 4 O has 16% (and gains 0.36 e)", "closest_of_those_metals": "In–In at 3.06 Å, against 3.18 in the perfect film"}, "from_the_chosen_site_Å": 0.44, "film's_change": {"furthest_move": "O by 2.47 Å", "move_over_0.5_Å": "3 O, 4 Zn and 1 Ga", "bonds_broken": "4 In–O, 1 Ga–O and 4 Zn–O", "bonds_made": "2 Ga–O and 5 Zn–O"}, "trapped_electrons'_Kohn–Sham_level_eV": {"r²SCAN": -0.92, "HSE06": -1.6, "DD-PBE0": -2.61, "HISS": -2.28, "HSE06, relaxed": -1.52}, "formation_energy_eV": {"r²SCAN": 5.42, "HSE06": 5.27, "DD-PBE0": 5.34, "HISS": 5.62, "HSE06, relaxed": 5.26}}, {"charge": "−1", "starting_structures": "118, of which 64 gave electrons to the conduction band, 5 trapped their charge elsewhere in the film and 6 went to another place or bonding", "hydrogen_is": "H on metal", "hydrogen": [{"nearest_O_Å": 2.642, "its_metals": "Ga at 1.58 Å (3 O), In at 2.20 Å (3 O)", "Bader_charge_e": -0.48}], "trapped_electrons": {"of_the_highest_filled_level": "In with 3 O has 17% (and gains 0.65 e), In with 4 O has 15% (and gains 0.55 e)", "closest_of_those_metals": "In–In at 2.79 Å, against 3.18 in the perfect film"}, "from_the_chosen_site_Å": 0.47, "film's_change": {"furthest_move": "O by 2.56 Å", "move_over_0.5_Å": "3 O, 4 Zn and 1 Ga", "bonds_broken": "4 In–O, 1 Ga–O and 4 Zn–O", "bonds_made": "2 Ga–O and 5 Zn–O"}, "atoms_within_3.5_Å_xyz": "H 0.00 0.00 0.00; Ga -0.62 -0.03 -1.46; In -1.24 -0.24 1.80; In 2.56 -0.40 0.19; O -0.51 -1.81 -1.85; In 0.33 2.06 1.65; O 2.12 1.57 0.50; O 0.37 1.29 -2.37; O 1.51 -2.08 0.93; O -2.13 -1.73 0.53; O -2.32 0.68 -1.55; Zn 0.67 -2.84 -0.66; O -0.17 3.04 -0.17; O 2.39 -0.85 -1.81", "H's_wavenumbers_cm⁻¹": [1817, 789, 705], "trapped_electrons'_Kohn–Sham_level_eV": {"r²SCAN": -0.65, "HSE06": -1.34, "DD-PBE0": -2.32, "HISS": -1.94, "HSE06, relaxed": -1.36}, "formation_energy_eV": {"r²SCAN": 4.95, "HSE06": 4.47, "DD-PBE0": 4.06, "HISS": 4.42, "HSE06, relaxed": 4.42}, "of_which_the_images'_correction_in_r²SCAN_eV": 0.14, "to_add_for_a_free_energy_eV": {"note": "Those two gases can't be in equilibrium together. In H₂, water sets a far lower potential for O, which wasn't calculated."}}], "level_(+1/−1)_from_the_conduction_edge_eV": {"r²SCAN": 0.84, "HSE06": 0.59, "DD-PBE0": 0.14, "HISS": 0.27, "HSE06, relaxed": 0.56}, "stable_charge_at_the_conduction_edge,_before_any_hop": {"r²SCAN": "+1", "HSE06": "+1", "DD-PBE0": "+1", "HISS": "+1", "HSE06, relaxed": "+1"}, "those_methods_agree_on_it": true, "formation_energy_of_this_site's_vacancy_with_no_H,_before_any_settling_elsewhere,_by_charge_eV": {"+2": {"r²SCAN": 3.34, "HSE06": 3.61, "DD-PBE0": 4.66, "HISS": 4.89, "HSE06, relaxed": 3.67}, "0": {"r²SCAN": 3.74, "HSE06": 3.49, "DD-PBE0": 3.58, "HISS": 3.91, "HSE06, relaxed": 3.49}}, "energy_of_filling_it_from_H₂,_for_each_H,_with_electrons_at_the_conduction_edge_eV": {"from charge 0 to +1": {"r²SCAN": -0.48, "HSE06": -0.21, "DD-PBE0": 0.2, "HISS": -0.04, "HSE06, relaxed": -0.18}, "from charge +2 to +1": {"r²SCAN": -0.08, "HSE06": -0.33, "DD-PBE0": -0.88, "HISS": -1.02, "HSE06, relaxed": -0.36}}, "notes": ["At charge +1, the film doesn't go back once the defect is undone, but in r²SCAN stays 0.07 eV over where it began.", "At charge 0, the program warns of unconfirmed_state in HSE06 and DD-PBE0.", "At charge −1, a start whose charge was trapped further off, and so doesn't count as this defect's, lay 0.7 eV lower in the search.", "At charge −1, a start in which the vacancy or its H went to another place or bonding lay 0.2 eV lower in the search.", "At charge −1, the film doesn't go back once the defect is undone, but in r²SCAN stays 1.50 eV over where it began."], "note_on_the_runs": "A run of rough relaxations has up to four, with the time of all and the steps of the longest.", "run_times": ["rough r²SCAN relaxations of a search, in our DFT code, 21 runs (168 atoms): 51 to 729 s each on 8 vCPUs (AMD EPYC, Intel Xeon).", "relaxations with a learned potential, and not DFT, 2 runs (168 atoms): 4 to 6 s each on one shared H100.", "rough r²SCAN relaxations of a search, in our DFT code, 62 runs (168 atoms): 93 to 2,283 s each on 4 vCPUs (AMD EPYC, AMD EPYC 9755, Intel Xeon).", "r²SCAN relaxation and single point, in our DFT code, 7 runs (168 atoms): 217 to 618 s each on 8 vCPUs (AMD EPYC, AMD EPYC 9755, Intel Xeon).", "single points in HSE06, DD-PBE0, HISS, with the search for lower states, in our DFT code, 3 runs (168 atoms): 40 to 189 s each on one H100.", "HSE06 relaxation and single point, in our DFT code, 3 runs (168 atoms): 31 to 62 s each on one H100.", "single points in HSE06, DD-PBE0, HISS, with the search for lower states, in our DFT code, 2 runs (168 atoms): 38 to 53 s each on one H200.", "HSE06 relaxation and single point, in our DFT code, 2 runs (168 atoms): 19 to 20 s each on one H200.", "r²SCAN force constants by finite differences, in our DFT code, 3 runs (168 atoms): 252 to 362 s each on 8 vCPUs (AMD EPYC, AMD EPYC 9755).", "the molecule O₂ in each method, in our DFT code (2 atoms): 229 s on 8 vCPUs (AMD EPYC).", "the molecule H₂ in each method, in our DFT code (2 atoms): 53 s on one H200.", "single points in r²SCAN, HSE06, DD-PBE0, HISS, with the search for lower states, in our DFT code (168 atoms): 119 s on one H200.", "single points in HSE06, with the search for lower states, in our DFT code (168 atoms): 36 s on one H200."]}